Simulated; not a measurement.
{"subject": "A step of wet etching: the Si–O bond of Si(OH)₂–O in the ring Si(OH)₂O(SiH₂O), attacked in water by HF with H₃O⁺, with 3 further water molecules", "context": "The cluster is a free molecule that stands for one site of strained SiO₂, with no lattice to hold it. The etchant is met in acidified HF. Clusters and etchants are crossed systematically, so this needn't be a workable etch, and one step's rate isn't a film's etch rate.", "cluster_smiles": "O[Si:1]1(O)O[SiH2][O:2]1", "etchant_smiles": "[FH:3].[OH3+]", "numbered_atoms": "1 is the centre, 2 leaves it, and 3 or an atom like it attacks. Protons on N, O, S and halogens are free to move, so the names are of the starting forms.", "total_charge": 1, "method": {"search": "A learned potential (OrbMol-v2), with a correction for the solvent that we fitted to DFT, searched at random for the complexes, intermediates and saddles, with protons passing directly or by way of the other molecules. It kept only paths on which the named etchant breaks the named bond, though a water may bind the centre too, and which leave the cluster's other bonds whole. So an attack by another of the molecules, on another bond or on a capping group may be faster. Most of that search ran on a quicker network that we taught to copy the potential, which then refined the lowest. All structures are closed shells, so no path by way of radicals, or of the solid's own electrons and holes, was searched.", "structures_and_vibrations": "B3LYP-D4 in PySCF, in a C-PCM continuum of water with SMD's radii (but at least 2 Å for metals), then converged the lowest candidates, followed each saddle downhill to both its ends by relaxations in short steps, and gave the vibrations, by differences of its forces. Its basis is def2-SVP on H to F, and def2-TZVP on heavier atoms without the main groups' f functions, with diffuse functions on N, chalcogens and halogens. Every structure, vibration and energy here is from DFT or beyond. ", "energies": "Final energies are single points by PySCF, in the def2-TZVPD basis with density fitting, in SMD's continuum of water at 25 °C, with SMD18's radii for Br and I and at least 2 Å for each metal. Elements past Kr have def2's scalar-relativistic core potentials, and there is no other relativity, no spin–orbit coupling and no counterpoise correction. The second continuum is C-PCM, with 1.2 times the van der Waals radii (1.32 Å for H, and at least 2.4 Å for metals) and no surface tensions. The values in a vacuum are on the same structures. There most ions with two or more negative charges don't bind their last electrons, which only the basis holds in. CCSD(T) is a composite estimate of its basis limit in a vacuum, with ωB97M-V's solvation energy added: Hartree–Fock in quadruple zeta, MP2's correlation extrapolated from triple and quadruple zeta (both by PySCF), and Psi4's DLPNO-CCSD(T) less its local MP2 in triple zeta, with its normal cut-offs, but for a tight one on pairs and looser ones on triples. The bases are jun-cc-pV(n+d)Z for H, B to F and Al to Cl, cc-pwCVnZ for the d block, and aug-cc-pwCVnZ less its highest diffuse shell for the heavier p block, with core potentials from Cu on. The d block's outer cores and the heavier p block's d shells are correlated, and other cores are frozen. On 14 small reactions of ours, the local approximation was 0.014 eV (0.6% of their mean size) from canonical CCSD(T) on average, and at most 0.04 eV (3%), and bound every complex a little too weakly.", "charges_and_bond_orders": "Charges, Wiberg's bond orders (both in intrinsic atomic orbitals) and frontier levels are ωB97M-V's in SMD. Atoms are numbered by their lines in that point's own structure, and angles are in degrees.", "free_energies": "A free energy adds to each method's energy the zero-point and thermal terms of a rigid rotor and harmonic oscillator, with Grimme's free-rotor entropy for soft modes, at 1 mol/L. Each state is the lowest arrangement that was found for it, with no symmetry number or entropy of conformers, so values are for one bond. Changes of conformer and of hydrogen bonds, the moves of protons away from an intermediate's centre or within the reactants' and products' complexes, and a metal's uptake of water are all taken to be fast.", "barriers_and_rates": "The barrier is the largest rise in free energy along the path, from the separate reactants, their complex, or any intermediate that is reached before that rise's top. B3LYP-D4, with estimated thermal terms, judges which minima off the path are so reached. But where such a minimum seemed deep enough to raise the barrier, and its way in lay within about 30 kJ/mol of that top, ωB97M-V at 25 °C settles it for all methods. Every method's barrier is along the path that is lowest by ωB97M-V, which needn't be its own lowest. Rates are Eyring's, with no tunnelling or recrossing. The continuum is that of pure water at 25 °C at every temperature, which is a rough stand-in for a hot or concentrated bath, and its own entropy is counted in the energy. Bringing molecules together costs a gas's entropy here, so a barrier from the separate reactants probably grows too fast with temperature, by roughly 15 kJ/mol in 100 K, and these rates give no reliable activation energy."}, "known_errors": "These calculations missed their check against measurements, in every method. On 31 measured rates of molecules in water, ωB97M-V's barriers are 13 kJ/mol (17%) off on average, which is over a hundredfold in rate. It orders 49 of 53 clearly different pairs of molecules' rates rightly, but its differences are about as far off as the measured ones are large. Against 19 etch rates of Si, Ge and their compounds, each taken as one site's barrier, it's 27 kJ/mol (30%) off, and orders only 16 of 21 clear pairs rightly, so it doesn't predict selectivities. Its 22 activation energies are 30 kJ/mol (51%) too low on average. No molecule tested an oxidation, fluoride's attack on Si, or any bond of Si or Ge but Si–O, and nothing tested HfO₂, ZrO₂, a low-k film or any III–V compound but AlN. For Si–O bonds, ωB97M-V's barriers are 13 kJ/mol (19%) too high on average for four methylsiloxanes with H₃O⁺ and OH⁻, but 30 (30%) too low against six etch rates of silica. In our own tests, three new searches in place of the one, with an earlier and less thorough way of following them up, moved 102 barriers by 4 kJ/mol (6%) on average, 13 of them by over 10, and by at most 26. Converging and vibrating the structures again in a triple-zeta basis on every atom moved 21 smaller cases' barriers by 1.2 kJ/mol (1.4%) on average, and by at most 4. The forces leave out the grid's response. Adding it, on a finer grid, moved 34 structures' free energies by 0.3 kJ/mol on average (0.4% of a typical barrier), and by at most 3.", "separate_reactants": {"about": "The zero of every level is the cluster alone at 1 mol/L, and the etchant together with its waters at 1 mol/L, each in the continuum. That leaves out the coming together of HF and H₃O⁺ from a dilute bath, whose free energy is +21 kJ/mol by ωB97M-V at 1 mol/L, from three waters round each.", "cluster": {"centre": "Si2", "centre's_charge": 1.96, "centre's_neighbours": [{"atoms": "Si2–O6", "group": "O(Si), which leaves", "length_ang": 1.675, "bond_order": 0.67, "charge": -1.05, "hydrogen_bonds_accepted": 0}, {"atoms": "Si2–O1", "group": "OH", "length_ang": 1.617, "bond_order": 0.8, "charge": -0.89, "hydrogen_bonds_accepted": 0, "angle_from_the_leaving_atom": 117}, {"atoms": "Si2–O3", "group": "OH", "length_ang": 1.615, "bond_order": 0.79, "charge": -0.9, "hydrogen_bonds_accepted": 0, "angle_from_the_leaving_atom": 112}, {"atoms": "Si2–O4", "group": "O(Si)", "length_ang": 1.676, "bond_order": 0.67, "charge": -1.05, "hydrogen_bonds_accepted": 0, "angle_from_the_leaving_atom": 89}], "highest_filled_eV": -11.445, "lowest_empty_eV": 0.662}, "etchant_with_its_waters": {"molecules": "HF + H₃O⁺ + 3 H₂O", "highest_filled_eV": -12.274, "imaginary_modes_counted_as_real_per_cm": ["30i"]}}, "mechanism": "associative: the centre takes a new group, and the bond breaks afterwards", "lowest_path_found": [{"point": "the reactants' complex", "molecules": "Si₂H₄O₄ + HF + H₃O⁺ + 3 H₂O", "free_energy_at_25_C_kJ_per_mol": {"ωB97M-V": 28.1, "PBE0-D3(BJ)": 24.5, "r²SCAN-D4": 26.7, "LC-ωPBE-D3(BJ)": 30.9, "CCSD(T)": 29.0, "ωB97M-V in C-PCM": 30.0}, "energy_without_thermal_terms_by_ωB97M-V_kJ_per_mol": -39.3, "centre": "Si2", "centre's_charge": 1.95, "centre's_neighbours": [{"atoms": "Si2–O6", "group": "O(Si), which leaves", "length_ang": 1.666, "bond_order": 0.69, "charge": -1.04, "hydrogen_bonds_accepted": 0}, {"atoms": "Si2–O1", "group": "OH", "length_ang": 1.627, "bond_order": 0.77, "charge": -0.87, "hydrogen_bonds_accepted": 1, "angle_from_the_leaving_atom": 116}, {"atoms": "Si2–O3", "group": "OH", "length_ang": 1.602, "bond_order": 0.84, "charge": -0.91, "hydrogen_bonds_accepted": 0, "angle_from_the_leaving_atom": 112}, {"atoms": "Si2–O4", "group": "O(Si)", "length_ang": 1.69, "bond_order": 0.63, "charge": -1.01, "hydrogen_bonds_accepted": 1, "angle_from_the_leaving_atom": 88}]}, {"point": "saddle 1", "what": "Between the two ends of its descents, Si2–F7 forms, H23 moves from F7 to O10 and H24 moves from O11 to O8.", "unstable_mode_per_cm": "120i", "that_mode_mostly_changes": ["Si2–F7", "O10–H23"], "free_energy_at_25_C_kJ_per_mol": {"ωB97M-V": 35.9, "PBE0-D3(BJ)": 36.1, "r²SCAN-D4": 32.4, "LC-ωPBE-D3(BJ)": 38.6, "CCSD(T)": 42.4, "ωB97M-V in C-PCM": 38.5}, "energy_without_thermal_terms_by_ωB97M-V_kJ_per_mol": -29.2, "centre": "Si2", "centre's_charge": 1.92, "centre's_neighbours": [{"atoms": "Si2–O6", "group": "O(Si), which leaves", "length_ang": 1.692, "bond_order": 0.64, "charge": -1.05, "hydrogen_bonds_accepted": 0}, {"atoms": "Si2–O1", "group": "OH", "length_ang": 1.635, "bond_order": 0.74, "charge": -0.86, "hydrogen_bonds_accepted": 1, "angle_from_the_leaving_atom": 104}, {"atoms": "Si2–O3", "group": "OH", "length_ang": 1.621, "bond_order": 0.79, "charge": -0.89, "hydrogen_bonds_accepted": 0, "angle_from_the_leaving_atom": 105}, {"atoms": "Si2–O4", "group": "O(Si)", "length_ang": 1.693, "bond_order": 0.64, "charge": -1.01, "hydrogen_bonds_accepted": 1, "angle_from_the_leaving_atom": 87}, {"atoms": "Si2–F7", "group": "FH", "length_ang": 2.378, "bond_order": 0.14, "charge": -0.56, "hydrogen_bonds_accepted": 0, "angle_from_the_leaving_atom": 171}], "other_changing_bonds": [{"atoms": "F7–H23", "length_ang": 1.089, "bond_order": 0.46}, {"atoms": "O8–H24", "length_ang": 1.414, "bond_order": 0.26}, {"atoms": "O10–H23", "length_ang": 1.272, "bond_order": 0.36}, {"atoms": "O11–H24", "length_ang": 1.07, "bond_order": 0.57}]}, {"point": "intermediate 1", "what": "an adduct", "molecules": "Si₂H₄O₄F⁻ + 2 H₃O⁺ + 2 H₂O", "free_energy_at_25_C_kJ_per_mol": {"ωB97M-V": -12.0, "PBE0-D3(BJ)": -12.1, "r²SCAN-D4": -16.4, "LC-ωPBE-D3(BJ)": -10.4, "CCSD(T)": -10.4, "ωB97M-V in C-PCM": -7.1}, "energy_without_thermal_terms_by_ωB97M-V_kJ_per_mol": -88.1, "centre": "Si2", "centre's_charge": 1.92, "centre's_neighbours": [{"atoms": "Si2–O6", "group": "O(Si), which leaves", "length_ang": 1.848, "bond_order": 0.45, "charge": -1.0, "hydrogen_bonds_accepted": 1}, {"atoms": "Si2–O1", "group": "OH", "length_ang": 1.69, "bond_order": 0.64, "charge": -0.82, "hydrogen_bonds_accepted": 1, "angle_from_the_leaving_atom": 89}, {"atoms": "Si2–O3", "group": "OH", "length_ang": 1.67, "bond_order": 0.69, "charge": -0.87, "hydrogen_bonds_accepted": 1, "angle_from_the_leaving_atom": 91}, {"atoms": "Si2–O4", "group": "O(Si)", "length_ang": 1.704, "bond_order": 0.65, "charge": -1.05, "hydrogen_bonds_accepted": 0, "angle_from_the_leaving_atom": 81}, {"atoms": "Si2–F7", "group": "F", "length_ang": 1.682, "bond_order": 0.53, "charge": -0.63, "hydrogen_bonds_accepted": 0, "angle_from_the_leaving_atom": 174}]}, {"point": "saddle 2", "what": "Between the two ends of its descents, Si2–O6 breaks and H19 moves from O8 to O6.", "unstable_mode_per_cm": "372i", "that_mode_mostly_changes": ["O8–H19", "O6–H19"], "free_energy_at_25_C_kJ_per_mol": {"ωB97M-V": -19.1, "PBE0-D3(BJ)": -18.5, "r²SCAN-D4": -22.9, "LC-ωPBE-D3(BJ)": -17.3, "CCSD(T)": -17.9, "ωB97M-V in C-PCM": -17.9}, "energy_without_thermal_terms_by_ωB97M-V_kJ_per_mol": -86.3, "note": "By ωB97M-V, with the thermal terms, it lies under a neighbouring minimum, and so is no barrier from that side.", "centre": "Si2", "centre's_charge": 1.94, "centre's_neighbours": [{"atoms": "Si2–O6", "group": "OH(Si), which leaves", "length_ang": 1.926, "bond_order": 0.38, "charge": -0.92, "hydrogen_bonds_accepted": 0}, {"atoms": "Si2–O1", "group": "OH", "length_ang": 1.679, "bond_order": 0.66, "charge": -0.83, "hydrogen_bonds_accepted": 1, "angle_from_the_leaving_atom": 87}, {"atoms": "Si2–O3", "group": "OH", "length_ang": 1.66, "bond_order": 0.71, "charge": -0.88, "hydrogen_bonds_accepted": 1, "angle_from_the_leaving_atom": 89}, {"atoms": "Si2–O4", "group": "O(Si)", "length_ang": 1.69, "bond_order": 0.67, "charge": -1.04, "hydrogen_bonds_accepted": 0, "angle_from_the_leaving_atom": 79}, {"atoms": "Si2–F7", "group": "F", "length_ang": 1.667, "bond_order": 0.55, "charge": -0.62, "hydrogen_bonds_accepted": 0, "angle_from_the_leaving_atom": 173}], "other_changing_bonds": [{"atoms": "O6–H19", "length_ang": 1.163, "bond_order": 0.45}, {"atoms": "O8–H19", "length_ang": 1.247, "bond_order": 0.38}]}, {"point": "the products' complex", "molecules": "Si₂H₅O₄F + H₃O⁺ + 3 H₂O", "free_energy_at_25_C_kJ_per_mol": {"ωB97M-V": -96.5, "PBE0-D3(BJ)": -95.4, "r²SCAN-D4": -97.8, "LC-ωPBE-D3(BJ)": -90.8, "CCSD(T)": -103.0, "ωB97M-V in C-PCM": -101.1}, "energy_without_thermal_terms_by_ωB97M-V_kJ_per_mol": -167.8, "centre": "Si2", "centre's_charge": 2.02, "centre's_neighbours": [{"atoms": "Si2–O6", "group": "OH(Si), which leaves", "length_ang": 3.685, "bond_order": 0, "charge": -0.88, "hydrogen_bonds_accepted": 1}, {"atoms": "Si2–O1", "group": "OH", "length_ang": 1.635, "bond_order": 0.73, "charge": -0.88, "hydrogen_bonds_accepted": 1}, {"atoms": "Si2–O3", "group": "OH", "length_ang": 1.611, "bond_order": 0.81, "charge": -0.93, "hydrogen_bonds_accepted": 0}, {"atoms": "Si2–O4", "group": "O(Si)", "length_ang": 1.611, "bond_order": 0.74, "charge": -1.02, "hydrogen_bonds_accepted": 0}, {"atoms": "Si2–F7", "group": "F", "length_ang": 1.604, "bond_order": 0.63, "charge": -0.58, "hydrogen_bonds_accepted": 0}]}], "barrier": {"at_25_C_kJ_per_mol": {"ωB97M-V": 35.9, "PBE0-D3(BJ)": 36.1, "r²SCAN-D4": 32.4, "LC-ωPBE-D3(BJ)": 38.6, "CCSD(T)": 42.4, "ωB97M-V in C-PCM": 38.5}, "range_over_the_methods_kJ_per_mol": 10.0, "that_range_as_percent_of_ωB97M-V's_barrier": 28, "by_ωB97M-V_it_runs": "from the separate reactants to saddle 1", "its_parts_by_ωB97M-V_kJ_per_mol": {"energy_in_a_vacuum": -46.1, "the_continuum": 16.9, "zero_point_energy": 10.6, "thermal_enthalpy": -1.7, "minus_T_times_entropy": 56.2}, "the_same_rise_by_the_structures'_B3LYP-D4_kJ_per_mol": 31.2}, "rates": [{"celsius": 25, "barrier_by_ωB97M-V_kJ_per_mol": 35.9, "log10_of_the_rate_per_second_with_1_mol_per_L_of_etchant_with_its_parts_together": {"ωB97M-V": 6.5, "PBE0-D3(BJ)": 6.5, "r²SCAN-D4": 7.1, "LC-ωPBE-D3(BJ)": 6.0, "CCSD(T)": 5.4, "ωB97M-V in C-PCM": 6.0}}, {"celsius": 80, "barrier_by_ωB97M-V_kJ_per_mol": 46.6, "log10_of_the_rate_per_second_with_1_mol_per_L_of_etchant_with_its_parts_together": {"ωB97M-V": 6.0, "PBE0-D3(BJ)": 5.9, "r²SCAN-D4": 6.5, "LC-ωPBE-D3(BJ)": 5.6, "CCSD(T)": 5.0, "ωB97M-V in C-PCM": 5.6}}], "another_path": {"mechanism": "associative: the centre takes a new group, and the bond breaks afterwards", "points": ["the reactants' complex", {"point": "saddle 3", "what": "Between the two ends of its descents, Si2–F7 forms, H17 moves from O8 to O4 and H19 moves from F7 to O8.", "unstable_mode_per_cm": "145i", "that_mode_mostly_changes": ["Si2–F7", "O8–H19"], "free_energy_at_25_C_kJ_per_mol": {"ωB97M-V": 37.1, "PBE0-D3(BJ)": 39.0, "r²SCAN-D4": 34.3, "LC-ωPBE-D3(BJ)": 40.1, "CCSD(T)": 42.1, "ωB97M-V in C-PCM": 33.8}, "energy_without_thermal_terms_by_ωB97M-V_kJ_per_mol": -20.7, "centre": "Si2", "centre's_charge": 1.91, "centre's_neighbours": [{"atoms": "Si2–O6", "group": "O(Si), which leaves", "length_ang": 1.706, "bond_order": 0.61, "charge": -1.02, "hydrogen_bonds_accepted": 1}, {"atoms": "Si2–O1", "group": "OH", "length_ang": 1.623, "bond_order": 0.79, "charge": -0.89, "hydrogen_bonds_accepted": 0, "angle_from_the_leaving_atom": 104}, {"atoms": "Si2–O3", "group": "OH", "length_ang": 1.635, "bond_order": 0.74, "charge": -0.86, "hydrogen_bonds_accepted": 1, "angle_from_the_leaving_atom": 103}, {"atoms": "Si2–O4", "group": "O(Si)", "length_ang": 1.688, "bond_order": 0.66, "charge": -1.03, "hydrogen_bonds_accepted": 1, "angle_from_the_leaving_atom": 87}, {"atoms": "Si2–F7", "group": "FH", "length_ang": 2.306, "bond_order": 0.17, "charge": -0.55, "hydrogen_bonds_accepted": 0, "angle_from_the_leaving_atom": 169}], "other_changing_bonds": [{"atoms": "F7–H19", "length_ang": 1.089, "bond_order": 0.46}, {"atoms": "O8–H19", "length_ang": 1.274, "bond_order": 0.36}]}, {"point": "intermediate 2", "what": "an adduct", "molecules": "Si₂H₅O₄F + H₃O⁺ + 3 H₂O", "free_energy_at_25_C_kJ_per_mol": {"LC-ωPBE-D3(BJ)": -0.2}, "energy_without_thermal_terms_by_ωB97M-V_kJ_per_mol": -72.8, "note": "It's the same molecule as intermediate 3, but for its conformer and any protons away from the centre, with a like group named as the one that leaves. So no saddle need be crossed between them.", "centre": "Si2", "centre's_charge": 1.94, "centre's_neighbours": [{"atoms": "Si2–O6", "group": "O(Si), which leaves", "length_ang": 1.798, "bond_order": 0.49, "charge": -1.01, "hydrogen_bonds_accepted": 1}, {"atoms": "Si2–O1", "group": "OH", "length_ang": 1.661, "bond_order": 0.71, "charge": -0.87, "hydrogen_bonds_accepted": 1, "angle_from_the_leaving_atom": 92}, {"atoms": "Si2–O3", "group": "OH", "length_ang": 1.661, "bond_order": 0.71, "charge": -0.87, "hydrogen_bonds_accepted": 1, "angle_from_the_leaving_atom": 92}, {"atoms": "Si2–O4", "group": "OH(Si)", "length_ang": 1.795, "bond_order": 0.49, "charge": -0.86, "hydrogen_bonds_accepted": 0, "angle_from_the_leaving_atom": 78}, {"atoms": "Si2–F7", "group": "F", "length_ang": 1.674, "bond_order": 0.54, "charge": -0.62, "hydrogen_bonds_accepted": 0, "angle_from_the_leaving_atom": 166}]}, {"point": "intermediate 3", "what": "an adduct", "molecules": "Si₂H₅O₄F + H₃O⁺ + 3 H₂O", "free_energy_at_25_C_kJ_per_mol": {"ωB97M-V": -15.1, "PBE0-D3(BJ)": -10.1, "r²SCAN-D4": -14.4, "LC-ωPBE-D3(BJ)": -10.2, "CCSD(T)": -17.1, "ωB97M-V in C-PCM": -15.6}, "energy_without_thermal_terms_by_ωB97M-V_kJ_per_mol": -78.9, "note": "It's the same molecule as intermediate 2, but for its conformer and any protons away from the centre, with a like group named as the one that leaves. So no saddle need be crossed between them.", "centre": "Si2", "centre's_charge": 1.94, "centre's_neighbours": [{"atoms": "Si2–O6", "group": "OH(Si), which leaves", "length_ang": 2.015, "bond_order": 0.31, "charge": -0.88, "hydrogen_bonds_accepted": 0}, {"atoms": "Si2–O1", "group": "OH", "length_ang": 1.641, "bond_order": 0.76, "charge": -0.9, "hydrogen_bonds_accepted": 0, "angle_from_the_leaving_atom": 87}, {"atoms": "Si2–O3", "group": "OH", "length_ang": 1.651, "bond_order": 0.72, "charge": -0.88, "hydrogen_bonds_accepted": 1, "angle_from_the_leaving_atom": 87}, {"atoms": "Si2–O4", "group": "O(Si)", "length_ang": 1.7, "bond_order": 0.62, "charge": -0.99, "hydrogen_bonds_accepted": 1, "angle_from_the_leaving_atom": 76}, {"atoms": "Si2–F7", "group": "F", "length_ang": 1.669, "bond_order": 0.55, "charge": -0.6, "hydrogen_bonds_accepted": 1, "angle_from_the_leaving_atom": 171}], "imaginary_modes_counted_as_real_per_cm": ["34i"]}, {"point": "saddle 4", "what": "Between the two ends of its descents, Si2–O6 breaks.", "unstable_mode_per_cm": "35i", "that_mode_mostly_changes": ["Si2–O6"], "free_energy_at_25_C_kJ_per_mol": {"ωB97M-V": -13.3, "PBE0-D3(BJ)": -7.7, "r²SCAN-D4": -12.1, "LC-ωPBE-D3(BJ)": -7.8, "CCSD(T)": -15.3, "ωB97M-V in C-PCM": -13.7}, "energy_without_thermal_terms_by_ωB97M-V_kJ_per_mol": -79.1, "centre": "Si2", "centre's_charge": 1.95, "centre's_neighbours": [{"atoms": "Si2–O6", "group": "OH(Si), which leaves", "length_ang": 2.061, "bond_order": 0.29, "charge": -0.88, "hydrogen_bonds_accepted": 0}, {"atoms": "Si2–O1", "group": "OH", "length_ang": 1.639, "bond_order": 0.76, "charge": -0.9, "hydrogen_bonds_accepted": 0, "angle_from_the_leaving_atom": 86}, {"atoms": "Si2–O3", "group": "OH", "length_ang": 1.649, "bond_order": 0.72, "charge": -0.88, "hydrogen_bonds_accepted": 1, "angle_from_the_leaving_atom": 87}, {"atoms": "Si2–O4", "group": "O(Si)", "length_ang": 1.693, "bond_order": 0.63, "charge": -0.99, "hydrogen_bonds_accepted": 1, "angle_from_the_leaving_atom": 75}, {"atoms": "Si2–F7", "group": "F", "length_ang": 1.663, "bond_order": 0.55, "charge": -0.6, "hydrogen_bonds_accepted": 1, "angle_from_the_leaving_atom": 171}]}, "the products' complex"], "barrier_at_25_C_kJ_per_mol": {"ωB97M-V": 37.1, "PBE0-D3(BJ)": 39.0, "r²SCAN-D4": 34.3, "LC-ωPBE-D3(BJ)": 40.1, "CCSD(T)": 42.1, "ωB97M-V in C-PCM": 33.8}}, "net_reaction": {"about": "That bond's reaction with the neutral reagent, between separate molecules in the continuum with no explicit water, each at 1 mol/L but for water, which is pure. Against eight measured equilibria, ωB97M-V's net reactions are 28 kJ/mol (109%) too favourable for the four in which HF replaces a borate's OH, and 6 (47%) off on average for the rest. Against the NBS tables (Wagman et al., J. Phys. Chem. Ref. Data 11, Suppl. 2, 1982), ωB97M-V in SMD hydrates a lone HF 14 kJ/mol (43%) too weakly, and a water 4 kJ/mol (16%) too strongly, which by itself makes the side with HF too high.", "smiles": "F + O[Si]1(O)O[SiH2]O1 >> O[SiH2]O[Si](O)(O)F", "free_energy_at_25_C_kJ_per_mol": {"ωB97M-V": -117.2, "PBE0-D3(BJ)": -114.9, "r²SCAN-D4": -122.8, "LC-ωPBE-D3(BJ)": -114.6, "CCSD(T)": -118.9, "ωB97M-V in C-PCM": -117.9}, "energy_without_thermal_terms_by_ωB97M-V_kJ_per_mol": -151.2}, "other_saddles_or_held_points": {"about": "These are the structures' own B3LYP-D4 energies, with no thermal terms, above the reactants' complex. None is on the paths above.", "list": [{"between": ["the products' complex", "an adduct"], "is_a_saddle": true, "energy_kJ_per_mol": -25.3, "changing_bonds_ang": ["Si–O 2.16", "O–H 1.08", "O–H 1.03", "O–H 1.50", "O–H 1.39"]}, {"between": ["the products' complex", "an adduct"], "is_a_saddle": true, "energy_kJ_per_mol": -24.6, "changing_bonds_ang": ["Si–O 2.08", "O–H 1.06", "O–H 1.44"]}, {"between": ["the reactants' complex", "an adduct"], "is_a_saddle": true, "energy_kJ_per_mol": 29.5, "changing_bonds_ang": ["Si–F 2.43", "F–H 1.03", "O–H 1.37"]}]}, "starts_in_the_search": 8083, "series": ["Si(OH)₂ in a ring of O and SiH₂, in which what changes is the ring's size", "Si(OH)₂–O in the ring Si(OH)₂O(SiH₂O) with each etchant"], "structures_ang": {"the separate cluster": ["O -1.271 0.825 1.403", "Si -0.154 -0.084 0.666", "O 0.462 -1.103 1.757", "O 0.996 0.753 -0.220", "Si 0.536 -0.027 -1.648", "O -0.622 -0.862 -0.741", "H -1.728 1.535 0.924", "H 0.247 -1.018 2.699", "H -0.051 0.883 -2.644", "H 1.585 -0.902 -2.197"], "the reactants' complex": ["O -0.790 -1.862 -1.109", "Si -1.568 -0.444 -1.286", "O -0.904 0.521 -2.379", "O -1.804 0.203 0.257", "Si -3.494 0.102 0.093", "O -3.224 -0.533 -1.448", "F 1.694 0.450 -2.582", "O 1.213 -1.793 0.885", "O 1.716 2.125 1.300", "O 2.649 0.166 -0.429", "O 0.098 0.228 2.036", "H -0.384 -2.294 -1.879", "H 0.082 0.514 -2.514", "H -4.145 1.420 0.076", "H -4.100 -0.859 1.026", "H 0.705 1.013 1.809", "H 2.243 -0.619 0.011", "H 1.506 -2.598 1.339", "H 0.522 -2.059 0.240", "H 1.283 2.897 0.897", "H 2.310 2.482 1.981", "H 2.398 0.931 0.142", "H 2.121 0.322 -1.609", "H 0.581 -0.612 1.712", "H -0.708 0.297 1.430"], "saddle 1": ["O -0.191 -1.367 -1.444", "Si -1.162 -0.062 -1.607", "O -1.511 0.441 -3.107", "O -1.103 1.074 -0.353", "Si -2.599 0.558 0.265", "O -2.642 -0.573 -0.965", "F 0.904 0.926 -2.248", "O -0.117 -2.556 1.038", "O 0.971 1.332 1.356", "O 2.656 1.321 -0.717", "O 0.838 -0.887 2.610", "H 0.693 -1.328 -1.845", "H -0.781 0.781 -3.647", "H -3.644 1.590 0.167", "H -2.479 -0.019 1.614", "H 1.738 -1.173 2.850", "H 3.273 0.570 -0.685", "H -0.147 -2.181 0.125", "H -1.036 -2.771 1.266", "H 0.192 1.338 0.740", "H 0.892 2.125 1.912", "H 2.193 1.346 0.164", "H 1.727 1.094 -1.555", "H 0.424 -1.604 1.933", "H 0.911 0.026 2.133"], "intermediate 1": ["O 0.043 1.814 -0.687", "Si 0.193 1.733 0.995", "O 1.566 1.004 1.606", "O -1.120 2.136 2.003", "Si -1.888 0.657 1.959", "O -0.690 0.110 0.958", "F 0.839 3.285 1.078", "O 0.202 -2.024 0.078", "O -1.365 0.458 -2.219", "O 2.575 -1.408 0.791", "O -0.163 -1.815 -2.567", "H 0.380 2.619 -1.111", "H 2.294 -0.530 1.152", "H -1.941 -0.017 3.272", "H -3.225 0.712 1.333", "H -0.699 -2.510 -2.987", "H -2.225 0.283 -1.795", "H 0.115 -2.018 -0.917", "H -0.242 -1.132 0.441", "H -0.916 -0.441 -2.388", "H -0.770 1.021 -1.543", "H 2.912 -1.910 1.550", "H 1.195 -1.907 0.316", "H 2.291 1.620 1.792", "H 0.641 -1.740 -3.109"], "saddle 2": ["O 0.091 1.807 -0.677", "Si 0.226 1.773 0.996", "O 1.563 1.029 1.640", "O -1.130 2.091 1.953", "Si -1.889 0.612 1.922", "O -0.662 0.065 0.941", "F 0.828 3.324 1.105", "O 0.179 -2.035 0.112", "O -1.356 0.454 -2.219", "O 2.649 -1.387 0.810", "O -0.226 -1.819 -2.607", "H 0.420 2.608 -1.115", "H 2.334 -0.524 1.167", "H -1.942 -0.052 3.237", "H -3.206 0.646 1.262", "H -0.795 -2.486 -3.029", "H -2.219 0.295 -1.794", "H 0.092 -2.043 -0.871", "H -0.293 -0.960 0.533", "H -0.920 -0.459 -2.398", "H -0.760 0.997 -1.553", "H 3.006 -1.866 1.574", "H 1.155 -1.943 0.319", "H 2.290 1.632 1.861", "H 0.566 -1.759 -3.168"], "the products' complex": ["O 0.063 -0.953 -2.300", "Si 0.654 -1.962 -1.157", "O 2.045 -1.489 -0.497", "O -0.542 -2.189 -0.102", "Si -1.191 -1.858 1.374", "O -0.733 -0.340 1.846", "F 0.975 -3.366 -1.864", "O 1.824 0.339 1.452", "O -2.018 0.789 -1.830", "O 1.118 2.675 0.154", "O -1.327 1.766 0.388", "H 0.629 -0.656 -3.030", "H 2.047 -0.795 0.218", "H -2.657 -1.835 1.253", "H -0.702 -2.869 2.331", "H 1.714 1.233 1.051", "H 2.520 0.417 2.123", "H -2.845 0.287 -1.753", "H 0.242 -0.130 1.883", "H -1.634 1.378 -0.535", "H -1.324 0.125 -2.056", "H 1.447 2.737 -0.759", "H 1.289 3.544 0.552", "H -0.411 2.180 0.261", "H -1.184 0.973 0.996"], "saddle 3": ["O 1.361 -0.640 -2.232", "Si 0.934 -0.220 -0.724", "O 0.397 1.305 -0.480", "O 1.637 -1.021 0.584", "Si 0.255 -1.941 0.883", "O -0.458 -1.160 -0.423", "F 2.968 0.864 -0.780", "O 4.188 -0.162 0.954", "O -1.615 1.869 1.314", "O -3.742 1.007 0.287", "O -3.003 -0.839 -1.212", "H 2.152 -0.226 -2.610", "H 1.036 2.029 -0.575", "H 0.461 -3.383 0.669", "H -0.381 -1.631 2.173", "H 4.936 -0.699 0.641", "H 3.468 -0.792 1.182", "H -2.049 -0.990 -0.983", "H 3.611 0.432 -0.014", "H -1.636 2.828 1.465", "H -0.878 1.715 0.675", "H -2.870 1.387 0.734", "H -3.454 0.219 -0.369", "H -3.017 -0.580 -2.147", "H -4.303 0.631 0.988"], "intermediate 2": ["O -0.026 0.485 -1.634", "Si -0.582 -0.481 -0.402", "O 0.340 -1.758 0.127", "O -2.052 -0.003 0.512", "Si -1.269 1.012 1.645", "O 0.107 0.613 0.848", "F -1.563 -1.415 -1.385", "O 2.478 1.649 -1.647", "O -4.402 -0.617 0.137", "O 2.636 1.017 0.824", "O 3.000 -1.512 0.836", "H -0.284 0.203 -2.525", "H 0.165 -2.601 -0.319", "H -1.388 0.486 3.014", "H -1.704 2.410 1.510", "H -4.726 -0.270 -0.712", "H 1.555 1.307 -1.736", "H 1.628 0.948 0.955", "H 2.424 2.602 -1.821", "H -4.520 -1.581 0.084", "H -3.079 -0.289 0.326", "H 2.708 1.333 -0.154", "H 2.927 0.028 0.832", "H 2.070 -1.709 0.565", "H 3.557 -1.857 0.120"], "intermediate 3": ["O -0.270 -2.050 0.049", "Si 0.135 -0.482 -0.218", "O 1.599 0.075 0.303", "O -1.105 0.653 -0.470", "Si -1.670 0.990 1.070", "O -0.557 -0.101 1.636", "F 0.531 -0.619 -1.833", "O -1.871 1.614 -2.742", "O 2.839 -0.587 2.726", "O -0.151 0.610 -4.230", "O 0.401 -0.838 3.825", "H -0.114 -2.654 -0.694", "H 2.287 0.130 -0.379", "H -3.069 0.575 1.262", "H -1.412 2.379 1.480", "H -0.212 -0.418 2.573", "H -1.609 1.234 -1.834", "H 0.344 0.108 -3.553", "H -2.756 1.272 -2.967", "H 2.462 -0.374 1.843", "H 3.353 -1.398 2.594", "H -1.167 1.226 -3.441", "H 0.477 1.260 -4.589", "H 1.361 -0.845 3.557", "H 0.176 -1.759 4.034"], "saddle 4": ["O -0.278 -2.068 0.052", "Si 0.126 -0.507 -0.243", "O 1.585 0.055 0.281", "O -1.114 0.623 -0.470", "Si -1.668 0.981 1.071", "O -0.570 -0.110 1.656", "F 0.509 -0.652 -1.855", "O -1.895 1.580 -2.744", "O 2.844 -0.619 2.694", "O -0.111 0.688 -4.230", "O 0.427 -0.777 3.861", "H -0.127 -2.685 -0.681", "H 2.272 0.122 -0.400", "H -3.074 0.588 1.261", "H -1.398 2.375 1.457", "H -0.213 -0.392 2.593", "H -1.628 1.200 -1.839", "H 0.369 0.150 -3.571", "H -2.758 1.198 -2.987", "H 2.456 -0.406 1.816", "H 3.324 -1.452 2.563", "H -1.163 1.240 -3.440", "H 0.518 1.367 -4.525", "H 1.377 -0.815 3.567", "H 0.190 -1.684 4.112"]}, "run_times": ["search by a learned potential (OrbMol-v2) plus a model of solvation (25 atoms): 1,009 s on 32 vCPUs (AMD EPYC).", "convergence of saddles, with the descents to their ends, by B3LYP-D4 in C-PCM water, in PySCF, 11 runs (25 atoms): 48 to 964 s each on 8 vCPUs (AMD EPYC, Intel Xeon).", "relaxation of the lowest candidates by B3LYP-D4 in C-PCM water, in PySCF, 6 runs (25 atoms): 34 to 761 s each on 8 vCPUs (AMD EPYC, Intel Xeon).", "vibrations by B3LYP-D4 in C-PCM water, in PySCF, 9 runs (25 atoms): 537 to 828 s each on 16 vCPUs (AMD EPYC, Intel Xeon).", "def2-TZVPD single points in PySCF, in four functionals in SMD water, and in ωB97M-V also in C-PCM and a vacuum, 15 runs (2 to 25 atoms): 11 to 1,033 s each on 4 vCPUs (AMD EPYC).", "search by a learned potential (OrbMol-v2) plus a model of solvation, 2 runs (2 to 10 atoms): 11 to 257 s each on 4 vCPUs (AMD EPYC).", "relaxation of the lowest candidates by B3LYP-D4 in C-PCM water, in PySCF, 8 runs (2 to 15 atoms): 12 to 296 s each on 4 vCPUs (AMD EPYC, Intel Xeon).", "vibrations by B3LYP-D4 in C-PCM water, in PySCF, 4 runs (2 to 15 atoms): 7 to 317 s each on 4 vCPUs (AMD EPYC, Intel Xeon).", "search by a learned potential (OrbMol-v2) plus a model of solvation, 3 runs (12 to 15 atoms): 95 to 392 s each on 16 vCPUs (AMD EPYC, Intel Xeon)."]}